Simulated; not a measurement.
{"step": "SiCl(CH3)3* → SiCl(CH3)2* + CH3*", "face": "Co(0001)", "about": "Part of a network of reactions for the thermal atomic layer deposition of Co on itself. The slab was cut from the crystal at rev-vdW-DF2's lattice (a = 2.478, c = 4.003 Å), and is 6.0 Å thick, with its lowest 50% of atoms held. It's a magnet in rev-vdW-DF2, with up to 1.7 μB on an atom, and the learned potentials that proposed its structures take no spin. In rev-vdW-DF2's tests of this slab with Cl, CO and an adatom, a finer k-mesh than the energies' moved an energy of adsorption by up to 0.02 eV (1.2%), a wider cell (where the site was the same) by 0.01 eV (0.7%), and more held layers by 0.02 eV (0.9%), where the percentages are of those energies' mean size. r²SCAN+rVV10 makes the clean slab a stronger magnet than rev-vdW-DF2 does (1.80 μB an atom against 1.67), and can stand apart on it: counted from CH₄ and H₂, it puts a C atom 0.67 eV higher, against at most 0.13 on the pure metals without spin.", "method": "Plane-wave PAW DFT in our DFT code. rev-vdW-DF2 made the structures and vibrations, from starts that learned potentials proposed, and r²SCAN+rVV10, optB88-vdW and RPBE are single points on those structures. optB88-vdW is close kin to rev-vdW-DF2, so their agreement shows little, and RPBE has no dispersion, so it binds large fragments too weakly. A star marks what is adsorbed. Each fragment is alone in its cell on a clean face, where a film that grows is crowded and rough. Energies are electronic, with no zero-point energy unless they say so. The slab is Co64, with its lowest 32 atoms held, in a cell of 0.85 nm² by 25 Å, with a dipole correction. Its k-mesh is 2×2 shifted for structures and 3×3 shifted for energies, which are extrapolated from a Gaussian smearing of 0.2 eV. Each energy had a search for lower electronic states. rev-vdW-DF2's also tested for a magnet, and the other methods have spin only where it found one. Wavenumbers are with the slab held still, so by the reduced mass the stretch of a bond to one of its atoms is too low, by up to about half where that atom is much the lighter. Reactants and products are each at their lowest found, and apart, from runs that aren't among those timed here. For a metal complex that any cycle doses, a whole silane, H2, O2, O3 and N2O, that is only among the forms in which it lands from the gas. Free molecules and solids were relaxed in rev-vdW-DF2 too, in cells and meshes of their own, and each method has one cutoff for them and the slab. Atoms count as bonded within 1.22 times the sum of their covalent radii plus 0.1 Å, and hollows of different stacking aren't told apart.", "search": "The learned potential PET-MAD began 18 scans and 40 guesses with the bonds half made, and refined the lowest, which it also tried at 24 other places. Another learned potential climbed from 32 copies of the lowest tops. DFT tried 2 of the lowest paths, and a lower one may exist. Moves between sites and conformers are taken to be faster than the step. One calculator jumped between all these structures, which is the likely cause of any warning on its trajectory's energy.", "known_errors": ["Against 15 barriers of small molecules on Ru, Rh, Ir and NiAl, derived from measurements (three are those of functionals that match molecular beams, one of them RPBE), the mean absolute error was 0.41 eV (46% of the mean size) in rev-vdW-DF2, 0.50 (55%) in r²SCAN+rVV10, 0.35 (39%) in optB88-vdW and 0.16 (18%) in RPBE. On average rev-vdW-DF2 put the 7 from the gas 0.56 eV (77%) too low, the 5 splittings on the surface 0.29 eV (31%) too low and the 3 recombinations 0.28 eV (22%) too high. In rev-vdW-DF2, 29 differences between them of over 0.2 eV (0.87 on average) were 58% off, and 86% had the right sign. So rev-vdW-DF2 missed our pass mark (0.2 eV and 25%, with differences under 50% off and 85% right in sign). RPBE met it. Trends between faces are barely tested. No measured case had a halogen, a precursor or a large ligand, or was on Mo or a silicide.", "A random 162 steps were searched again on PET-MAD alone, about three times as hard and from another seed. In rev-vdW-DF2 its top was over 0.1 eV lower (about 14% of a typical barrier) in 24, and that much higher in 11. Only 10 of the lower ones were converged saddles that lead to the products, and those were at most 0.5 eV lower.", "As a test of the program alone, VASP made r²SCAN+rVV10 single points on the same structures for 1099 steps of smaller fragments without spin. Its barriers differed from our DFT code's by a mean 0.004 eV (0.6% of their mean size), and by at most 0.03."], "outcome": "On the lowest proposed path DFT couldn't converge this step's saddle, so the barrier is only an estimate, which may be too high or too low. The top is no stationary point: DFT relaxed it with its reacting coordinates held where PET-MAD's path was highest, and with springs on any other bond within the adsorbate that was about to part. Its distances from the slab were held too, as a first relaxation slid away from that point or was otherwise unsound. ", "reaction_energy_eV": {"rev-vdW-DF2": -0.55, "r²SCAN+rVV10": -0.58, "optB88-vdW": -0.38, "RPBE": 0.12, "range": "0.70 eV, 172% of their mean size (0.20 eV without RPBE)", "signs": "differ, but only by RPBE's"}, "in_rev-vdW-DF2": {"apart": {"SiCl(CH3)3*": "Cl to 1 Co", "CH3*": "C to 3 Co", "SiCl(CH3)2*": "Si to 1 Co; Cl to 1 Co"}, "at_the_top": {"bonds_to_the_slab_Å": {"C10–Co(s)": [2.31], "Cl14–Co(s)": [2.34, 2.34, 2.4]}, "own_bonds_Å": {"C1–Si5": 1.86, "Si5–C6": 1.87, "Si5–C10": 1.86, "Si5–Cl14": 2.31}, "bader_charge_e": -0.13, "bader_charges_e": {"C1": -0.76, "Si5": 2.64, "C6": -0.72, "C10": -0.85, "Cl14": -0.69}, "work_function_eV": {"clean": 5.21, "with_it": 3.62}, "d_band_centre_of_the_bonded_atoms_when_clean_eV": -1.39, "moment_of_the_cell_μB": {"clean": 106.89, "with_it": 106.11}, "largest_move_of_a_slab_atom_Å": 0.09, "wavenumbers_cm-1": "114i 29 55 64 96 120 149 175 186 188 199 204 230 259 284 604 652 679 686 722 757 802 830 844 1156 1239 1246 1338 1383 1393 1398 1403 1412 2608 2722 2891 2914 2935 2983 3003 3017 3029"}}, "notes": ["SiCl(CH3)3* is taken as it lands from the gas, with no full bond from its Si to the slab. A form with one may be much lower, and may be the one in which it lands on another face.", "Past the top further bonds part, to give Si(CH3)2* + CH3* + Cl*, so the path doesn't end at the equation's products, and any backward rate follows only from detailed balance.", "In RPBE the reactant lies above the free molecule at this structure, so that method's rates here mean little."], "run_times": ["a search for a fragment's poses with the learned potential PET-MAD (78 atoms): 896 s on 16 vCPUs (Intel Xeon).", "a search for a step's saddles with the learned potential PET-MAD (78 atoms): 3,020 s on 16 vCPUs (Intel Xeon).", "rev-vdW-DF2 search for a saddle and its ends in our DFT code, with the learned potential PET-MAD choosing the steps (78 atoms): 7,737 s on 16 vCPUs (Intel Xeon).", "rev-vdW-DF2 relaxation of a slab in our DFT code (64 atoms): 82 s on 16 vCPUs (Intel Xeon).", "rev-vdW-DF2 single point on a slab in our DFT code, with a search for lower electronic states, 3 runs (64 to 78 atoms): 125 to 972 s each on 16 vCPUs (AMD EPYC, Intel Xeon).", "r²SCAN+rVV10 single point on a slab in our DFT code, with a search for lower electronic states, 2 runs (64 to 78 atoms): 301 to 504 s each on 16 vCPUs (AMD EPYC, Intel Xeon).", "optB88-vdW single point on a slab in our DFT code, with a search for lower electronic states, 2 runs (64 to 78 atoms): 136 to 214 s each on 16 vCPUs (AMD EPYC, Intel Xeon).", "RPBE single point on a slab in our DFT code, with a search for lower electronic states, 2 runs (64 to 78 atoms): 103 to 286 s each on 16 vCPUs (AMD EPYC, Intel Xeon).", "searches for saddles and their ends with a learned potential, and not DFT (78 atoms): 22 s on one shared H100.", "rev-vdW-DF2 relaxation of a held top in our DFT code, with the learned potential PET-MAD choosing the steps (78 atoms): 181 s on 16 vCPUs (AMD EPYC).", "rev-vdW-DF2 force constants of an adsorbate by finite differences in our DFT code, 3 runs (78 atoms): 625 to 932 s each on 16 vCPUs (AMD EPYC)."]}